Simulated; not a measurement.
{"material": "amorphous SiO₂/largely crystalline HfO₂ with an oxide layer of 75% Nb and 25% Y", "family": "dipole layers between amorphous silica and largely crystalline hafnia", "design": {"dopant": "Y", "codopant": "Nb", "share": 75}, "added_cations_1e14_per_cm2": {"Nb": 5.44, "Y": 1.81}, "method": "Learned potentials made this structure. NEP89 quenched the two films, and PET-MAD relaxed them, and then, with every mass set to 25 u, melted the middle of the stack at 5000 K, held it at 3200 K for 4.5 ps, cooled it to 1400 K in 9 ps and then to 100 K, and relaxed it. r²SCAN at 500 eV (PAW, Γ point, dipole correction) then relaxed it for up to 12 steps, towards 0.12 eV/Å. Atoms tagged 0 stayed where the potentials put them, and those tagged 2 moved as one body. The undoped stacks' and crystalline oxides' values were calculated beforehand in the DFT code, with the same PAW files. A threshold shift is the vacuum step of a blank, which is the same stack with a layer of HfO₂, less this stack's.", "check_against_measurements": "This method missed its check: for six elements, differences between mean shifts were 0.32 V off, where 0.25 was allowed and predicting no change gives 0.44. That supports a large change's direction, and not its size. The other quantities are unchecked. No measured shift was compared for Nb. Measured with Y alone, in other stacks: −0.14 V for 0.1 nm of its oxide, and −0.22 V for 0.7 nm (Zheng et al., IEEE Transactions on Electron Devices, 2022).", "limits": "There is no silicon channel, gate metal or fixed charge, and the layer was put at the interface by hand. The potentials have no explicit long-range electrostatics. PET-MAD's energies favour large dipoles more than r²SCAN's do, so it probably exaggerates differences between layers. The slab's free faces can set its gap. The melt's height is fixed by an assumed volume for each oxide, which the added thickness mostly repeats.", "note": "This is one small glass. Its step scatters from glass to glass by 0.6 to 1.2 V, depending on the layer, so only the mean of many is a prediction. A state's shares are as the DFT code divides it among the atoms, and another division would give other shares.", "zero_of_the_shifts": "The blank only adds HfO₂ to HfO₂, which should shift nothing, yet its vacuum step lies 0.26 ± 0.05 V from that of the stack with no layer, for an unknown cause. So the zero of these shifts is unsure by about that much, and those from the blank were mostly more negative than the measured ones. This layer's mean shift is negative from the blank and positive from the stack with no layer, so the calculation doesn't show which way it moves a threshold.", "threshold_shift_of_all_cells_V": {"mean": -0.268, "standard_error": 0.062, "cells": 126, "mean_from_the_stack_with_no_layer": 0.007}, "r2SCAN": {"vacuum_step_hafnia_less_silica_eV": -1.284, "slab_gap_eV": 3.466, "highest_filled_state_shares": {"O": 0.94, "Si": 0.0, "Hf": 0.04, "Nb": 0.01, "Y": 0.01}, "lowest_empty_state_shares": {"O": 0.32, "Si": 0.01, "Hf": 0.01, "Nb": 0.65, "Y": 0.01}, "threshold_shift_V": 0.55, "largest_force_left_eV_per_angstrom": 0.299, "dopants": {"Nb": {"effective_coordination_number": 4.46, "oxygen_bond_angstrom": 1.902, "share_of_its_oxygens_on_Si": 0.25, "share_of_its_oxygens_on_Hf": 0.46}, "Y": {"effective_coordination_number": 5.47, "oxygen_bond_angstrom": 2.26, "share_of_its_oxygens_on_Si": 0.09, "share_of_its_oxygens_on_Hf": 0.55}}, "Si_O_Si_bridges": 44, "oxygens_on_one_Si": 8, "O_O_bonds": 0}, "structure_from_the_learned_potentials": {"cell_angstrom": [10.5, 10.5, 30.0], "elements": "O O Si O O O O O O O Si O O O Si Si O O Si Si O O Si Si O O Si O Si Si O Si Si Si Si Si O Si Si O Si O Si O O O O O Si O O O O O O Si O O O O O O O Si O O Si O O O O O O Hf Hf Hf O O O Hf O O O O O Hf O O O Hf Hf Hf O O O Hf O O O O O Hf O O O O O O O Hf O O O O Hf O Hf O O Hf Hf O O O Hf O O O O O Hf O Hf Hf Hf Hf O Hf O O O Hf O Hf Nb O O O O O O Y O Y Nb O Nb Nb O O O O Nb O O O Nb O O O", "tags": "10100010110100101111011010000011100011111111101011110000100000100001011122112221211122111112122221211212212122121111121221112222222111121112222111111111111111111111111111", "positions_angstrom": [[8.621, 9.066, 10.177], [10.096, 2.97, 6.318], [1.304, 9.692, 11.566], [10.276, 7.886, 8.441], [8.275, 9.634, 7.798], [0.673, 5.413, 7.559], [8.167, 4.82, 10.661], [6.567, 9.819, 5.653], [0.956, 6.432, 10.025], [1.289, 0.431, 12.645], [7.968, 6.648, 6.667], [5.914, 7.333, 13.496], [10.433, 0.871, 7.862], [6.603, 4.826, 8.659], [6.439, 7.737, 12.014], [10.237, 1.318, 6.308], [5.248, 6.242, 18.669], [0.246, 4.108, 11.02], [8.22, 1.585, 12.582], [1.34, 5.3, 11.077], [8.426, 7.992, 5.811], [3.624, 2.636, 11.475], [6.284, 8.423, 14.676], [3.906, 7.888, 8.217], [2.776, 9.023, 11.8], [9.047, 0.356, 5.683], [1.273, 0.52, 8.693], [5.052, 3.951, 6.837], [8.095, 9.594, 6.185], [8.754, 8.41, 8.749], [5.495, 4.383, 11.105], [4.127, 9.344, 10.937], [3.465, 1.829, 10.081], [2.573, 0.771, 6.153], [4.541, 2.48, 7.288], [5.128, 10.182, 6.318], [4.024, 0.355, 10.418], [2.448, 5.69, 13.771], [9.009, 9.119, 11.74], [8.0, 8.031, 12.326], [6.641, 5.189, 10.266], [5.55, 9.057, 11.631], [3.979, 4.215, 11.635], [0.759, 1.692, 15.403], [1.351, 5.863, 12.591], [2.347, 10.496, 7.589], [6.726, 5.117, 16.16], [4.578, 6.407, 8.068], [9.315, 3.705, 10.373], [2.172, 9.044, 18.823], [6.356, 6.713, 10.769], [6.592, 1.477, 12.75], [7.896, 7.128, 8.236], [5.435, 1.147, 7.0], [3.135, 2.264, 6.492], [9.962, 4.317, 7.28], [8.78, 0.084, 12.347], [4.354, 2.448, 8.894], [2.32, 7.533, 7.978], [6.473, 6.124, 6.31], [8.878, 5.3, 6.557], [1.109, 0.936, 5.473], [4.088, 8.347, 9.706], [0.96, 6.769, 8.453], [9.624, 3.639, 8.727], [4.681, 8.892, 7.203], [5.628, 5.337, 7.46], [1.948, 1.8, 9.473], [3.78, 10.468, 5.394], [0.065, 8.724, 11.961], [5.648, 7.767, 16.042], [1.065, 10.023, 9.973], [5.801, 5.604, 22.596], [7.056, 2.102, 24.177], [8.554, 3.613, 19.298], [5.872, 2.226, 20.524], [8.524, 5.607, 22.782], [5.802, 2.103, 22.595], [5.764, 0.354, 24.552], [3.407, 7.454, 19.19], [5.762, 7.359, 24.551], [4.463, 3.988, 17.214], [1.745, 5.077, 15.086], [10.345, 5.806, 18.72], [0.509, 3.855, 24.543], [9.641, 7.355, 23.07], [7.655, 5.491, 18.913], [9.976, 7.336, 20.942], [9.993, 2.174, 18.82], [9.311, 2.224, 15.948], [8.925, 0.324, 18.972], [7.058, 9.101, 24.177], [7.723, 2.937, 17.219], [3.277, 2.106, 22.791], [5.805, 9.1, 22.593], [9.639, 3.855, 23.069], [0.51, 0.354, 24.544], [7.577, 1.712, 19.615], [8.526, 9.104, 22.783], [4.632, 3.953, 20.778], [10.015, 8.99, 18.776], [4.388, 7.358, 23.081], [7.244, 7.259, 20.722], [8.206, 7.353, 24.6], [2.951, 3.855, 24.603], [4.684, 7.301, 20.951], [5.763, 3.857, 24.552], [1.901, 3.734, 20.647], [8.204, 3.855, 24.595], [1.801, 9.104, 24.177], [9.858, 3.906, 20.841], [0.509, 7.355, 24.544], [2.89, 7.211, 14.244], [9.072, 0.427, 16.898], [6.088, 5.607, 20.477], [5.693, 3.188, 14.604], [0.866, 2.027, 20.407], [0.552, 5.599, 22.587], [7.144, 3.868, 20.739], [1.802, 5.603, 24.176], [7.058, 5.605, 24.177], [2.182, 1.963, 18.834], [4.995, 0.329, 20.908], [5.664, 1.285, 16.157], [9.64, 0.356, 23.071], [3.274, 9.107, 22.791], [2.95, 0.356, 24.606], [3.275, 5.606, 22.79], [0.549, 2.103, 22.589], [8.206, 0.354, 24.598], [4.39, 0.356, 23.082], [9.903, 0.321, 20.809], [8.768, 7.34, 19.339], [0.879, 9.106, 20.424], [5.989, 8.956, 20.517], [4.391, 3.857, 23.08], [1.747, 4.082, 17.567], [3.272, 3.643, 18.94], [9.795, 4.186, 16.227], [0.551, 9.1, 22.589], [8.522, 2.104, 22.783], [1.803, 2.104, 24.175], [2.949, 7.355, 24.604], [0.99, 5.582, 20.467], [1.779, 0.476, 14.519], [0.744, 9.39, 14.907], [7.831, 8.709, 14.905], [4.833, 8.971, 18.93], [8.089, 7.496, 17.375], [1.98, 0.304, 20.752], [3.679, 4.81, 13.132], [3.509, 0.277, 19.051], [3.523, 1.31, 14.052], [9.455, 8.845, 16.171], [2.294, 8.122, 15.783], [2.866, 4.907, 10.668], [0.701, 5.235, 16.736], [6.456, 6.532, 17.204], [5.542, 9.83, 14.325], [0.591, 7.245, 16.338], [4.799, 2.132, 18.887], [8.769, 2.419, 11.258], [5.918, 3.211, 16.439], [3.144, 7.246, 17.113], [2.704, 5.589, 19.292], [2.95, 9.91, 15.81], [5.365, 1.226, 14.26], [7.602, 9.376, 19.445], [1.97, 7.41, 20.744], [8.729, 2.089, 14.074]]}, "structure_after_r2SCAN": {"cell_angstrom": [10.5, 10.5, 30.0], "elements": "O O Si O O O O O O O Si O O O Si Si O O Si Si O O Si Si O O Si O Si Si O Si Si Si Si Si O Si Si O Si O Si O O O O O Si O O O O O O Si O O O O O O O Si O O Si O O O O O O Hf Hf Hf O O O Hf O O O O O Hf O O O Hf Hf Hf O O O Hf O O O O O Hf O O O O O O O Hf O O O O Hf O Hf O O Hf Hf O O O Hf O O O O O Hf O Hf Hf Hf Hf O Hf O O O Hf O Hf Nb O O O O O O Y O Y Nb O Nb Nb O O O O Nb O O O Nb O O O", "tags": "10100010110100101111011010000011100011111111101011110000100000100001011122112221211122111112122221211212212122121111121221112222222111121112222111111111111111111111111111", "positions_angstrom": [[8.671, 9.134, 10.142], [10.096, 2.97, 6.318], [1.356, 9.609, 11.513], [10.276, 7.886, 8.441], [8.275, 9.634, 7.798], [0.673, 5.413, 7.559], [8.212, 4.787, 10.664], [6.567, 9.819, 5.653], [1.013, 6.436, 10.021], [1.392, 0.36, 12.575], [7.968, 6.648, 6.667], [6.129, 7.172, 13.473], [10.433, 0.871, 7.862], [6.603, 4.826, 8.659], [6.485, 7.67, 11.972], [10.237, 1.318, 6.308], [5.88, 5.971, 18.499], [0.312, 4.137, 11.016], [8.432, 1.508, 12.534], [1.435, 5.305, 11.057], [8.426, 7.992, 5.811], [3.642, 2.598, 11.463], [6.764, 8.142, 14.645], [3.906, 7.888, 8.217], [2.818, 8.932, 11.765], [9.047, 0.356, 5.683], [1.273, 0.52, 8.693], [5.052, 3.951, 6.837], [8.095, 9.594, 6.185], [8.754, 8.41, 8.749], [5.577, 4.263, 11.057], [4.167, 9.308, 10.934], [3.482, 1.79, 10.074], [2.573, 0.771, 6.153], [4.541, 2.48, 7.288], [5.128, 10.182, 6.318], [4.055, 0.319, 10.411], [2.646, 5.676, 13.715], [9.106, 9.061, 11.688], [8.054, 7.976, 12.178], [6.687, 5.135, 10.256], [5.552, 8.987, 11.695], [4.056, 4.16, 11.573], [1.119, 1.571, 15.26], [1.525, 5.884, 12.56], [2.347, 10.496, 7.589], [7.256, 4.682, 16.038], [4.578, 6.407, 8.068], [9.389, 3.701, 10.371], [2.765, 8.762, 18.326], [6.342, 6.65, 10.737], [6.816, 1.287, 12.68], [7.896, 7.128, 8.236], [5.435, 1.147, 7.0], [3.135, 2.264, 6.492], [9.962, 4.317, 7.28], [9.014, 0.016, 12.336], [4.354, 2.448, 8.894], [2.32, 7.533, 7.978], [6.473, 6.124, 6.31], [8.878, 5.3, 6.557], [1.109, 0.936, 5.473], [4.163, 8.326, 9.696], [0.96, 6.769, 8.453], [9.624, 3.639, 8.727], [4.681, 8.892, 7.203], [5.628, 5.337, 7.46], [1.955, 1.781, 9.487], [3.78, 10.468, 5.394], [0.145, 8.601, 11.895], [6.267, 7.455, 16.029], [1.101, 9.978, 9.938], [6.495, 5.403, 22.345], [7.75, 1.901, 23.926], [9.204, 3.375, 19.109], [6.504, 1.987, 20.275], [9.218, 5.405, 22.531], [6.496, 1.902, 22.344], [6.458, 0.152, 24.301], [4.069, 7.25, 18.947], [6.456, 7.158, 24.3], [4.898, 3.941, 16.997], [1.944, 4.911, 14.95], [10.977, 5.687, 18.572], [1.203, 3.654, 24.293], [10.334, 7.153, 22.819], [8.309, 5.254, 18.725], [10.64, 7.137, 20.709], [10.648, 1.918, 18.594], [9.674, 2.046, 15.837], [9.55, 0.105, 18.776], [7.752, 8.9, 23.926], [8.09, 2.533, 17.15], [3.97, 1.904, 22.54], [6.498, 8.898, 22.343], [10.332, 3.653, 22.818], [1.204, 0.153, 24.293], [8.27, 1.462, 19.534], [9.22, 8.902, 22.532], [5.264, 3.716, 20.553], [10.632, 8.808, 18.534], [5.082, 7.156, 22.831], [7.873, 7.079, 20.491], [8.899, 7.151, 24.349], [3.644, 3.653, 24.353], [5.335, 7.134, 20.702], [6.456, 3.656, 24.301], [2.523, 3.501, 20.411], [8.897, 3.653, 24.345], [2.495, 8.902, 23.926], [10.5, 3.753, 20.596], [1.202, 7.153, 24.293], [3.132, 7.141, 14.266], [9.526, 0.207, 16.697], [6.767, 5.402, 20.273], [6.136, 2.739, 14.664], [1.592, 1.742, 20.127], [1.246, 5.397, 22.337], [7.776, 3.639, 20.511], [2.496, 5.401, 23.925], [7.751, 5.403, 23.926], [2.934, 1.757, 18.551], [5.699, 0.147, 20.655], [5.55, 0.966, 16.196], [10.333, 0.154, 22.82], [3.968, 8.906, 22.54], [3.644, 0.154, 24.355], [3.968, 5.405, 22.539], [1.243, 1.901, 22.338], [8.899, 0.152, 24.348], [5.084, 0.154, 22.832], [10.603, 0.099, 20.58], [9.387, 7.18, 19.141], [1.565, 8.928, 20.123], [6.578, 8.803, 20.246], [5.084, 3.656, 22.829], [2.263, 3.92, 17.467], [3.913, 3.489, 18.774], [10.16, 3.924, 16.481], [1.245, 8.898, 22.338], [9.216, 1.902, 22.532], [2.497, 1.903, 23.925], [3.642, 7.153, 24.354], [1.638, 5.397, 20.264], [2.074, 0.305, 14.381], [1.184, 9.214, 14.77], [8.343, 8.334, 14.703], [5.429, 8.812, 18.642], [8.768, 7.135, 17.149], [2.684, 0.04, 20.336], [3.855, 4.788, 13.06], [4.162, 0.047, 17.96], [3.847, 0.917, 13.753], [9.924, 8.632, 15.99], [2.763, 7.98, 15.938], [2.944, 4.874, 10.617], [1.14, 5.025, 16.705], [7.131, 6.123, 17.05], [6.096, 9.611, 14.436], [1.105, 7.09, 16.325], [5.588, 2.065, 18.498], [8.906, 2.376, 11.217], [6.244, 2.81, 16.539], [3.797, 6.869, 16.9], [3.348, 5.4, 19.141], [3.297, 9.855, 15.893], [5.64, 0.928, 14.191], [8.214, 9.147, 19.166], [2.644, 7.275, 20.477], [8.994, 2.021, 13.992]]}, "run_times": ["melt and quench of 2 cells with the learned potential PET-MAD, 64 runs (170 atoms): 3,307 to 7,091 s each on 4 vCPUs (AMD EPYC, Intel Xeon).", "r²SCAN relaxation, 127 runs (170 atoms): 112 to 1,051 s each on 16 vCPUs (AMD EPYC, Intel Xeon).", "HSE06 single point, 4 runs (170 atoms): 429 to 949 s each on 16 vCPUs (AMD EPYC, Intel Xeon)."]}